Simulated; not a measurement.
{"formula": "Ga2Al2GeO8", "space_group": "C2/m", "property": "shifts of the vibrations at Γ with pressure", "method": {"name": "harmonic modes at Γ, from force constants by perturbation theory in r²SCAN, in cells with 2% less and more volume, with the shape and atoms relaxed", "program": "The DFT code, with our own scripts for the modes and their slopes", "known_error": "In our tests on 14 insulators without moments, half of 62 measured slopes, all under 10 cm⁻¹ per GPa, were met within 0.4, and nine in ten within 1.1."}, "notes": ["A Grüneisen parameter is −d ln ν/d ln V, and a slope is that times the frequency over the bulk modulus, both at zero pressure and 0 K.", "In our tests, two codes' Grüneisen parameters differed by up to 0.15 for lines above 170 cm⁻¹, and mostly by up to 0.4 for those from 90 to 150, and none under 90 was compared. For a line near 90 cm⁻¹ that pressure softens fast, they were −5.9 and −4.4.", "Polar modes are taken at their transverse frequencies.", "The cell's angles change too, so the axes' changes needn't add up to the volume's.", "The remaining notes are on the crystal's structure and ground state.", "The gap in r²SCAN is typically 20 to 30% too narrow, by our tests."], "values": {"highest_mode_slope_cm-1_per_GPa": 5.0, "highest_mode_gruneisen_parameter": 1.02, "least_gruneisen_parameter_of_modes_from_50_cm-1": -0.39, "modes": [{"frequency_cm-1": 118, "symmetry": "Bg", "allowed_in": "Raman", "gruneisen_parameter": 0.5, "slope_cm-1_per_GPa": 0.3, "kinetic_energy_and_motion": "Ga 83%, O 16%"}, {"frequency_cm-1": 144, "symmetry": "Au", "allowed_in": "infrared", "gruneisen_parameter": 0.2, "slope_cm-1_per_GPa": 0.2, "kinetic_energy_and_motion": "Ge 53%, Ga 34%"}, {"frequency_cm-1": 173, "symmetry": "Ag", "allowed_in": "Raman", "gruneisen_parameter": 0.13, "slope_cm-1_per_GPa": 0.1, "kinetic_energy_and_motion": "Ga 53%, O 45%"}, {"frequency_cm-1": 175, "symmetry": "Bu", "allowed_in": "infrared", "gruneisen_parameter": 0.18, "slope_cm-1_per_GPa": 0.2, "kinetic_energy_and_motion": "Ge 41%, Ga 29%, O 22%"}, {"frequency_cm-1": 194, "symmetry": "Ag", "allowed_in": "Raman", "gruneisen_parameter": 0.19, "slope_cm-1_per_GPa": 0.2, "kinetic_energy_and_motion": "Ga 72%, O 16%"}, {"frequency_cm-1": 217, "symmetry": "Au", "allowed_in": "infrared", "gruneisen_parameter": 0.09, "slope_cm-1_per_GPa": 0.1, "kinetic_energy_and_motion": "Al 40%, O 29%, Ga 16%"}, {"frequency_cm-1": 240, "symmetry": "Bu", "allowed_in": "infrared", "gruneisen_parameter": -0.34, "slope_cm-1_per_GPa": -0.5, "kinetic_energy_and_motion": "O 90%"}, {"frequency_cm-1": 265, "symmetry": "Bu", "allowed_in": "infrared", "gruneisen_parameter": 0.95, "slope_cm-1_per_GPa": 1.5, "kinetic_energy_and_motion": "O 43%, Ga 38%, Al 19%"}, {"frequency_cm-1": 265, "symmetry": "Ag", "allowed_in": "Raman", "gruneisen_parameter": -0.39, "slope_cm-1_per_GPa": -0.6, "kinetic_energy_and_motion": "O 59%, Ga 33%"}, {"frequency_cm-1": 265, "symmetry": "Bg", "allowed_in": "Raman", "gruneisen_parameter": 1.41, "slope_cm-1_per_GPa": 2.2, "kinetic_energy_and_motion": "Al 72%, O 26%"}, {"frequency_cm-1": 297, "symmetry": "Ag", "allowed_in": "Raman", "gruneisen_parameter": 0.49, "slope_cm-1_per_GPa": 0.8, "kinetic_energy_and_motion": "O 90%"}, {"frequency_cm-1": 330, "symmetry": "Bu", "allowed_in": "infrared", "gruneisen_parameter": 0.69, "slope_cm-1_per_GPa": 1.3, "kinetic_energy_and_motion": "Ge 46%, O 25%, Ga 20%"}, {"frequency_cm-1": 364, "symmetry": "Au", "allowed_in": "infrared", "gruneisen_parameter": 2.01, "slope_cm-1_per_GPa": 4.3, "kinetic_energy_and_motion": "O 85%"}, {"frequency_cm-1": 395, "symmetry": "Ag", "allowed_in": "Raman", "gruneisen_parameter": 1.8, "slope_cm-1_per_GPa": 4.1, "kinetic_energy_and_motion": "Al 61%, O 28%"}, {"frequency_cm-1": 400, "symmetry": "Bg", "allowed_in": "Raman", "gruneisen_parameter": 0.84, "slope_cm-1_per_GPa": 1.9, "kinetic_energy_and_motion": "O 99%; stretches Ge–O"}, {"frequency_cm-1": 410, "symmetry": "Bu", "allowed_in": "infrared", "gruneisen_parameter": 0.69, "slope_cm-1_per_GPa": 1.6, "kinetic_energy_and_motion": "O 58%, Al 29%"}, {"frequency_cm-1": 410, "symmetry": "Bg", "allowed_in": "Raman", "gruneisen_parameter": 1.29, "slope_cm-1_per_GPa": 3.1, "kinetic_energy_and_motion": "O 99%"}, {"frequency_cm-1": 425, "symmetry": "Au", "allowed_in": "infrared", "gruneisen_parameter": 0.93, "slope_cm-1_per_GPa": 2.3, "kinetic_energy_and_motion": "O 74%, Al 15%; stretches Ge–O"}, {"frequency_cm-1": 441, "symmetry": "Ag", "allowed_in": "Raman", "gruneisen_parameter": 1.44, "slope_cm-1_per_GPa": 3.7, "kinetic_energy_and_motion": "O 64%, Al 30%"}, {"frequency_cm-1": 460, "symmetry": "Bu", "allowed_in": "infrared", "gruneisen_parameter": 0.71, "slope_cm-1_per_GPa": 1.9, "kinetic_energy_and_motion": "O 64%, Ge 25%"}, {"frequency_cm-1": 488, "symmetry": "Ag", "allowed_in": "Raman", "gruneisen_parameter": 1.15, "slope_cm-1_per_GPa": 3.2, "kinetic_energy_and_motion": "O 75%, Al 18%"}, {"frequency_cm-1": 488, "symmetry": "Bu", "allowed_in": "infrared", "gruneisen_parameter": 1.79, "slope_cm-1_per_GPa": 5.1, "kinetic_energy_and_motion": "O 67%, Al 25%"}, {"frequency_cm-1": 498, "symmetry": "Bu", "allowed_in": "infrared", "gruneisen_parameter": 1.52, "slope_cm-1_per_GPa": 4.4, "kinetic_energy_and_motion": "Al 44%, O 23%, Ge 17%"}, {"frequency_cm-1": 545, "symmetry": "Ag", "allowed_in": "Raman", "gruneisen_parameter": 1.05, "slope_cm-1_per_GPa": 3.3, "kinetic_energy_and_motion": "O 57%, Al 42%"}, {"frequency_cm-1": 587, "symmetry": "Bg", "allowed_in": "Raman", "gruneisen_parameter": 1.12, "slope_cm-1_per_GPa": 3.8, "kinetic_energy_and_motion": "O 75%, Al 25%"}, {"frequency_cm-1": 593, "symmetry": "Au", "allowed_in": "infrared", "gruneisen_parameter": 0.97, "slope_cm-1_per_GPa": 3.3, "kinetic_energy_and_motion": "O 80%, Al 20%"}, {"frequency_cm-1": 609, "symmetry": "Bu", "allowed_in": "infrared", "gruneisen_parameter": 1.24, "slope_cm-1_per_GPa": 4.4, "kinetic_energy_and_motion": "O 74%, Al 20%; stretches Ga–O"}, {"frequency_cm-1": 643, "symmetry": "Ag", "allowed_in": "Raman", "gruneisen_parameter": 1.37, "slope_cm-1_per_GPa": 5.1, "kinetic_energy_and_motion": "O 89%; stretches Ga–O and Ge–O"}, {"frequency_cm-1": 691, "symmetry": "Bg", "allowed_in": "Raman", "gruneisen_parameter": 1.19, "slope_cm-1_per_GPa": 4.8, "kinetic_energy_and_motion": "O 86%; stretches Ga–O"}, {"frequency_cm-1": 693, "symmetry": "Bu", "allowed_in": "infrared", "gruneisen_parameter": 1.37, "slope_cm-1_per_GPa": 5.5, "kinetic_energy_and_motion": "O 86%; stretches Ga–O"}, {"frequency_cm-1": 694, "symmetry": "Ag", "allowed_in": "Raman", "gruneisen_parameter": 1.3, "slope_cm-1_per_GPa": 5.3, "kinetic_energy_and_motion": "O 91%; stretches Ga–O"}, {"frequency_cm-1": 694, "symmetry": "Au", "allowed_in": "infrared", "gruneisen_parameter": 1.18, "slope_cm-1_per_GPa": 4.8, "kinetic_energy_and_motion": "O 87%; stretches Ga–O"}, {"frequency_cm-1": 750, "symmetry": "Bu", "allowed_in": "infrared", "gruneisen_parameter": 1.05, "slope_cm-1_per_GPa": 4.6, "kinetic_energy_and_motion": "O 91%; stretches Ga–O"}, {"frequency_cm-1": 777, "symmetry": "Ag", "allowed_in": "Raman", "gruneisen_parameter": 0.82, "slope_cm-1_per_GPa": 3.7, "kinetic_energy_and_motion": "O 97%; stretches Ga–O"}, {"frequency_cm-1": 793, "symmetry": "Bu", "allowed_in": "infrared", "gruneisen_parameter": 1.45, "slope_cm-1_per_GPa": 6.7, "kinetic_energy_and_motion": "O 93%; stretches Ge–O"}, {"frequency_cm-1": 845, "symmetry": "Ag", "allowed_in": "Raman", "gruneisen_parameter": 1.02, "slope_cm-1_per_GPa": 5.0, "kinetic_energy_and_motion": "O 90%; stretches Ge–O and Ga–O"}], "bulk_modulus_GPa": 172, "percent_change_of_axes_for_1_percent_of_volume": {"a": 0.56, "b": 0.21, "c": 0.18}}, "structure": {"cell": {"a": 11.919, "b": 2.943, "c": 9.282, "beta": 125.06}, "sites": [["Ga", "4i", 0.4603, 0, 0.2836], ["Al", "4i", 0.2438, 0, 0.6362], ["Ge", "2a", 0, 0, 0], ["O", "4i", 0.1155, 0, 0.6905], ["O", "4i", 0.1596, 0, 0.2228], ["O", "4i", 0.3517, 0, 0.5364], ["O", "4i", 0.4339, 0, 0.0677]], "relaxed_in": "r²SCAN", "starting_structure": "a calculated one from the Open Quantum Materials Database"}, "ground_state": {"method": "r²SCAN", "program": "dft", "energy_above_hull_meV_per_atom": 5, "magnetic_order": "none"}, "notes_on_the_results": {"notes": ["A separate calculation of its harmonic spectrum, by frozen waves, found no imaginary mode at its own wavevectors."]}, "run_times": {"this_property": ["r²SCAN relaxation in a fixed cell, 9 runs (13 atoms, 300 k-points): from 11 s (2 steps) to 22 s (5 steps) on 16 vCPUs (AMD EPYC), summing to 2.3 min.", "r²SCAN DFPT Γ-point phonons with their ground state, 3 runs (13 atoms, 81 k-points): 15 to 25 s each on 16 vCPUs (Intel Xeon), summing to 64 s.", "Together these used 54 vCPU-minutes."]}}